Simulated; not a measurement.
{"series": "CH3N(CH3)CH2CH2NCH2*, on the clean faces of conductors", "what_changes": "the face", "about": "These values are gathered from the members' own records, and the series may have further members that aren't given here. A pair of members is compared in the methods that have both. The methods disagree on it if two put it in opposite orders, each by more than any stated margin, and it's otherwise too close to tell if one is within that margin. Signs are counted likewise. A percentage is null where the mean size is within the margin. Agreement between methods doesn't show that they're right.", "quantities": [{"quantity": "the energy of CH3N(CH3)CH2CH2NCH2(g) → CH3N(CH3)CH2CH2NCH2*, in eV", "methods_and_checks": ["Plane-wave PAW DFT. rev-vdW-DF2 made the structures and vibrations, from starts that learned potentials proposed, and r²SCAN+rVV10, optB88-vdW and RPBE are single points on those structures. optB88-vdW is close kin to rev-vdW-DF2, so their agreement shows little, and RPBE has no dispersion, so it binds large fragments too weakly. A star marks what is adsorbed. Each fragment is alone in its cell on a clean face, where a film that grows is crowded and rough. Energies are electronic, with no zero-point energy unless they say so. Against 9 binding energies of H, O and small molecules on Ru, Rh and Ir, derived from measurements, the mean absolute error was 0.33 eV (29% of the mean size) in rev-vdW-DF2, 0.49 (43%) in r²SCAN+rVV10, 0.33 (29%) in optB88-vdW and 0.29 (25%) in RPBE. In rev-vdW-DF2, all of them were too strong. RPBE's error is mostly that of NH₃ and two alkanes, which it binds too weakly or not at all. In rev-vdW-DF2, 7 differences between them of over 0.2 eV (0.61 on average) were 25% off, and 100% had the right sign. So rev-vdW-DF2 missed our pass mark (0.2 eV and 25%, with differences under 50% off and 85% right in sign). Trends between faces are barely tested. No measured case had a halogen, a precursor or a large ligand, or was on Mo or a compound."], "members": [{"member": "CoSi₂(110)", "rev-vdW-DF2": -2.61, "r²SCAN+rVV10": -2.97, "optB88-vdW": -2.71, "RPBE": -1.02}, {"member": "CoSi₂(111)", "rev-vdW-DF2": -2.06, "r²SCAN+rVV10": -2.4, "optB88-vdW": -2.05, "RPBE": -0.36}, {"member": "NiAl(100)", "rev-vdW-DF2": -3.41, "r²SCAN+rVV10": -3.7, "optB88-vdW": -3.5, "RPBE": -1.82}, {"member": "NiSi(111)", "rev-vdW-DF2": -2.78, "r²SCAN+rVV10": -3.23, "optB88-vdW": -2.78, "RPBE": -1.0}, {"member": "Ni₂Al₃(10-11)", "rev-vdW-DF2": -3.15, "r²SCAN+rVV10": -3.34, "optB88-vdW": -3.25, "RPBE": -1.72}], "agreement": {"margin": 0.05, "all methods but RPBE": {"on_each_member's_sign": {"agree": 5, "disagree": 0}, "on_each_pair's_order": {"agree": 10, "disagree": 0}}, "all methods": {"on_each_member's_sign": {"agree": 5, "disagree": 0}, "on_each_pair's_order": {"agree": 9, "disagree": 0, "too_close_to_tell": 1}}, "r²SCAN+rVV10 against rev-vdW-DF2": {"on_each_member's_sign": {"agree": 5, "disagree": 0}, "on_each_pair's_order": {"agree": 10, "disagree": 0}, "mean_difference": -0.326, "mean_absolute_difference_as_percent_of_the_mean_size": 11.6, "mean_absolute_difference_in_changes_between_members_as_percent_of_their_mean_size": 18.2}, "optB88-vdW against rev-vdW-DF2": {"on_each_member's_sign": {"agree": 5, "disagree": 0}, "on_each_pair's_order": {"agree": 10, "disagree": 0}, "mean_difference": -0.056, "mean_absolute_difference_as_percent_of_the_mean_size": 2.1, "mean_absolute_difference_in_changes_between_members_as_percent_of_their_mean_size": 9.9}, "RPBE against rev-vdW-DF2": {"on_each_member's_sign": {"agree": 5, "disagree": 0}, "on_each_pair's_order": {"agree": 9, "disagree": 0, "too_close_to_tell": 1}, "mean_difference": 1.62, "mean_absolute_difference_as_percent_of_the_mean_size": 57.7, "mean_absolute_difference_in_changes_between_members_as_percent_of_their_mean_size": 25.0}}}]}